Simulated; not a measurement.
{"formula": "IrWTe4", "space_group": "Cm", "property": "Mössbauer parameters", "of": {"nucleus": "193Ir"}, "method": {"name": "r²SCAN+rVV10", "program": "dft", "known_error": "These runs use the DFT code's usual PAW data, as the ground state did."}, "notes": ["The hyperfine field rests on the calculated magnetic order, leaves out its orbital and dipolar parts, which can be as large, and isn't given as a value. It has hardly been tested at this nucleus, and may be several times off.", "Spin–orbit coupling is left out, which can move the gradients at and beside Ir, W and Te. In our tests it moved some heavy elements' by next to nothing, and Bi's in Bi₂Se₃ by over half.", "The gradients are those of the magnetic state, whose order, uneven filling of the orbitals or slight distortion can give a site a gradient or an asymmetry that the structure's symmetry forbids.", "The remaining notes are on the crystal's structure and ground state.", "The ground state's two gaps alone don't show whether spin–orbit coupling has inverted the bands.", "Without a U, the gap in r²SCAN+rVV10 of a compound with moments on an open d shell can be several times too narrow.", "With spin–orbit coupling a gap in r²SCAN+rVV10 is usually too narrow, unless the bands are inverted, so it needn't be nearer the real one than the gap without.", "The magnetic orders were compared without spin–orbit coupling, which is strong on W, and can change which is lowest.", "r²SCAN+rVV10 can choose the wrong magnetic order, or give one to a crystal that really has none."], "caution": "The crystal's structure or ground state is in some doubt; see the notes after the results.", "structure": {"cell": {"a": 13.766, "b": 3.792, "c": 6.224, "beta": 102.04}, "sites": [["Ir", "2a", 0, 0, 0], ["W", "2a", 0.4932, 0, 0.6096], ["Te", "2a", 0.1003, 0, 0.4264], ["Te", "2a", 0.3988, 0, 0.1587], ["Te", "2a", 0.6356, 0, 0.9555], ["Te", "2a", 0.855, 0, 0.6436]], "relaxed_in": "r²SCAN+rVV10", "starting_structure": "a calculated one from the Alexandria database"}, "values": {"sites": {"Ir": {"isomer_shift_mm_per_s": -0.69, "quadrupole_splitting_mm_per_s": 1.8, "Vzz_1e21_V_per_m2": 11.7, "asymmetry": 0.06, "Vzz_axis": "at 23° to its shortest bond (to Te)", "contact_hyperfine_field_T": null}}}, "ground_state": {"method": "r²SCAN+rVV10", "program": "dft", "energy_above_hull_meV_per_atom": 90, "magnetic_order": "antiferromagnetic"}, "notes_on_the_results": {"notes": ["The parameters are for atoms at rest. Velocities are for the γ ray of 73 keV. The splitting has the sign of eQVzz, for the ground level's tabulated quadrupole moment Q of +751 mb (Stone, IAEA, INDC(NDS)-0833, 2021).", "At Ir the calculation gives a contact hyperfine field of size 0.1 T.", "By Löwdin's projections in the DFT code, Ir's d orbitals hold 8.05 electrons, and dxy + dx²−y² − (dxz + dyz)/2 − dz² is +0.12, with z along the axis of Vzz. These counts move charge from anions to cations, so they compare only between sites with like neighbours, and to about 0.03 electron. A positive imbalance makes Vzz more positive, but uneven p orbitals, which aren't counted, often outweigh it.", "The isomer shift is against Ir metal, from the density at the nucleus by a straight line that is fitted to the measured shifts of 7 sites. So few sites make the known error itself unsure, and five of them are complex ions, which we calculated in salts of our own choice.", "The remaining notes are on the crystal's structure and ground state.", "Against the structure on which the magnetic orders were first compared, the lowest one's relaxation strains the crystal by up to 1.7%."]}, "run_times": {"this_property": ["r²SCAN+rVV10 single point with electric field gradients (12 atoms, 320 k-points, spin-polarised): 1.9 min on 16 vCPUs (Intel Xeon).", "r²SCAN+rVV10 single point (12 atoms, 320 k-points, spin-polarised): 5.4 min on 16 vCPUs (Intel Xeon).", "Together these used 1.9 vCPU-hours."]}}